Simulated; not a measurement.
{"formula": "V3Ir2Pt3", "space_group": "Immm", "property": "Mössbauer parameters", "of": {"nucleus": "193Ir"}, "method": {"name": "r²SCAN", "program": "dft", "known_error": "These runs use the DFT code's usual PAW data, as the ground state did."}, "notes": ["The hyperfine field rests on the calculated magnetic order, leaves out its orbital and dipolar parts, which can be as large, and isn't given as a value. It has hardly been tested at this nucleus, and may be several times off.", "Spin–orbit coupling is left out, which can move the gradients at and beside Ir and Pt. In our tests it moved some heavy elements' by next to nothing, and Bi's in Bi₂Se₃ by over half.", "The gradients are those of the magnetic state, whose order, uneven filling of the orbitals or slight distortion can give a site a gradient or an asymmetry that the structure's symmetry forbids.", "Where the asymmetry is near 1, the signs and Vzz's axis say little.", "A range runs over a site's atoms, which the magnetic state makes differ.", "The remaining notes are on the crystal's structure and ground state.", "r²SCAN can give a metal moments that are too large, or that the real one lacks, and can choose the wrong order.", "r²SCAN's large moments on V made several metals' volumes over 5% too large in our tests."], "structure": {"cell": {"a": 3.832, "b": 3.879, "c": 15.385}, "sites": [["V", "2a", 0, 0, 0], ["V", "4j", 0.5, 0, 0.3635], ["Ir", "4i", 0, 0, 0.2524], ["Pt", "2c", 0.5, 0.5, 0], ["Pt", "4j", 0.5, 0, 0.1211]], "relaxed_in": "r²SCAN", "starting_structure": "a calculated one from the Alexandria database"}, "values": {"sites": {"Ir": {"isomer_shift_mm_per_s": 0.69, "quadrupole_splitting_mm_per_s": {"from": 0.46, "to": 0.5}, "Vzz_1e21_V_per_m2": {"from": 2.64, "to": 2.95}, "asymmetry": {"from": 0.8, "to": 0.9}, "Vzz_axis": "along a", "contact_hyperfine_field_T": null}}}, "ground_state": {"method": "r²SCAN", "program": "dft", "energy_above_hull_meV_per_atom": 60, "magnetic_order": "ferrimagnetic"}, "notes_on_the_results": {"notes": ["The parameters are for atoms at rest. Velocities are for the γ ray of 73 keV. The splitting has the sign of eQVzz, for the ground level's tabulated quadrupole moment Q of +751 mb (Stone, IAEA, INDC(NDS)-0833, 2021).", "At Ir the calculation gives a contact hyperfine field of −17.2 to −11.2 T, counted as positive along the crystal's net spin moment.", "By Löwdin's projections in the DFT code, Ir's d orbitals hold 7.92 electrons, and dxy + dx²−y² − (dxz + dyz)/2 − dz² is +0.04, with z along the axis of Vzz. These counts move charge from anions to cations, so they compare only between sites with like neighbours, and to about 0.03 electron. A positive imbalance makes Vzz more positive, but uneven p orbitals, which aren't counted, often outweigh it.", "The isomer shift is against Ir metal, from the density at the nucleus by a straight line that is fitted to the measured shifts of 7 sites. So few sites make the known error itself unsure, and five of them are complex ions, which we calculated in salts of our own choice."]}, "run_times": {"this_property": ["r²SCAN single point with electric field gradients (16 atoms, 864 k-points, spin-polarised): 4.8 min on 16 vCPUs (Intel Xeon).", "r²SCAN single point with electric field gradients on a coarser k-mesh as a check (16 atoms, 400 k-points, spin-polarised): 2.5 min on 16 vCPUs (Intel Xeon).", "r²SCAN single point (16 atoms, 400 k-points, spin-polarised): 2.1 min on 16 vCPUs (AMD EPYC).", "Together these used 2.5 vCPU-hours."]}}